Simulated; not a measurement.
{"formula": "RaCo2(AsO4)2", "space_group": "R-3", "property": "relaxed structure and formation energy", "method": {"name": "r²SCAN+U (U = 2.3 eV on Co)", "program": "dft", "known_error": "On oxides and halides with a U in our tests, it missed measured formation enthalpies by 0.03 eV per atom and volumes by 1% on average."}, "notes": ["DFT took every step of the relaxation. No distortion of lower symmetry was looked for, except any that an order of spins or orbitals brings, so the crystal may be unstable against one.", "The values with spin–orbit coupling rest on a further run, with no atom moved and the spins started along c. All the others leave it out.", "The hull is built from a list of measured and predicted phases of these elements, in the same method. Most of those were relaxed by a learned potential and then loosely by DFT, which in a few left the potential's cell as it was.", "The energies of the metals with a U, and of O₂, F₂ and Cl₂, each have a shift that is fitted to measured formation enthalpies.", "A label such as O1 counts that element's sites, in the structure's order.", "The formation energy is relative to bcc Ra, Co's fitted energy, black As (not its usual form) and O₂'s fitted energy.", "Nearly all the compounds of Ra from which the hull is built are copies of like elements' compounds, so a missing competing phase is likelier than usual.", "Radium has no stable isotope, so this crystal is radioactive.", "In our tests on oxides, the gap in r²SCAN with a U missed measured ones by 0.5 eV on average, and was about as often too wide as too narrow.", "r²SCAN+U can choose the wrong magnetic order, or give one to a crystal that really has none."], "caution": "Some of these results are doubtful; see the notes after them.", "values": {"formation_energy_eV_per_atom": -1.849, "energy_above_hull_meV_per_atom": 0, "band_gap_eV": 2.85, "gap_is_direct": false, "least_direct_gap_eV": 3.3, "density_g_per_cm3": 5.83, "volume_Å3_per_atom": 13.62, "magnetic_order": "ferromagnetic", "kind_of_order_is_decided_in_this_method": false, "net_moment_μB_per_formula_unit": 6.0, "formation_energy_with_spin_orbit_eV_per_atom": -1.848, "band_gap_with_spin_orbit_eV": 2.85, "dimensions_of_bonding": 3, "is_polar": false, "nearest_neighbours_Å": {"As–O": 1.66, "Co–O": 2.08, "Ra–O": 2.97}, "neighbours": {"Ra": "12 O (6 at 2.97 and 6 at 3.28 Å)", "Co": "6 O (3 at 2.08 and 3 at 2.10 Å) [CoO₆ octahedron, angles 87 to 93°]", "As": "4 O (1 at 1.66 and 3 at 1.71 Å) [AsO₄ tetrahedron]", "O1": "1 As at 1.66 Å and 3 Ra at 2.97 Å", "O2": "1 As at 1.71 Å, 2 Co at 2.08 and 2.10 Å and 1 Ra at 3.28 Å"}, "shortest_distances_of_other_pairs_Å": {"Co–Co": 2.91}, "lowest_mixture_of_other_formulas": [{"formula": "Co3(AsO4)2", "space_group": "P2_1/c", "share_of_atoms": 0.667, "formation_energy_eV_per_atom": -1.437, "structure_is_from": "the Materials Project"}, {"formula": "Ra3(AsO4)2", "space_group": "R-3m", "share_of_atoms": 0.333, "formation_energy_eV_per_atom": -2.546, "structure_is_by_analogy": true}], "energy_above_that_mixture_meV_per_atom": -42}, "structure": {"cell": {"a": 5.03, "c": 24.249}, "sites": [["Ra", "3a", 0, 0, 0], ["Co", "6c", 0, 0, 0.1695], ["As", "6c", 0, 0, 0.4281], ["O", "6c", 0, 0, 0.3595], ["O", "18f", 0.0049, 0.3481, 0.2168]], "relaxed_in": "r²SCAN+U (U = 2.3 eV on Co)", "before_relaxation": {"source": "a guess, made by putting other elements into another crystal's structure, with its cell estimated from like compounds, by learned potentials and a fit to DFT's volumes", "space_group": "R-3", "cell": {"a": 5.025, "c": 24.346}, "sites": [["Ra", "3a", 0, 0, 0], ["Co", "6c", 0, 0, 0.1693], ["As", "6c", 0, 0, 0.4264], ["O", "6c", 0, 0, 0.3568], ["O", "18f", 0.0005, 0.3439, 0.2178]]}}, "notes_on_the_results": {"notes": ["Another state ties with parallel spins, which are shown by convention.", "Through its 12 O, Ra shares faces with 2 Co, edges with 6 Ra and 6 As, and corners with 6 Co. Through its 6 O, Co shares a face with 1 Ra, edges with 3 Co, and corners with 3 Ra and 6 As. Through its 4 O, As shares edges with 3 Ra, and corners with 6 Co.", "No other structure of this formula was found to lie lower.", "The relaxed crystal is itself among the listed phases, one built by analogy with a form of BaCo₂As₂O₈.", "The magnetic order is undecided, since the lowest states are too close to rank with confidence.", "The gap depends on the order: in r²SCAN+U and on the same k-points, another state, with opposed spins and no net moment, has a gap that is 0.16 eV wider.", "Occupations of the d shells' natural orbitals, out of 1 for each spin, with U = 2.3 eV on Co: Co, majority 1.00 × 3, 0.99 × 2 and minority 0.99 × 2, 0.11 × 2, 0.05.", "The electrons with a U may settle in several states, and this is the lowest that a search found in this cell.", "The band gap runs from the top of the valence bands at a point near k = (0.62, −0.29, 0.87) in the minority spin to the bottom of the conduction bands at Γ in the other. The least direct gap within one spin lies at Γ. Here k is in the reciprocal axes of the conventional cell."]}, "run_times": {"relaxation_and_ground_state": ["r²SCAN+U single point, 9 runs: from 6 s (13 atoms, 32 k-points, light settings) to 40 s (13 atoms, 64 k-points, spin-polarised) on 4 vCPUs, summing to 3.0 min.", "r²SCAN+U single point, 7 runs (spin-polarised): from 6 s (26 atoms, 16 k-points, light settings) to 66 s (26 atoms, 128 k-points) on 16 vCPUs, summing to 2.2 min.", "r²SCAN+U search for the lowest filling of the orbitals, 2 runs (13 atoms, 16 k-points, spin-polarised, light settings): 13 to 26 s each on 4 vCPUs (AMD EPYC).", "r²SCAN+U relaxation (13 atoms, 64 k-points, spin-polarised, 7 steps): 49 s on 16 vCPUs (Intel Xeon).", "r²SCAN+U single point with band energies, 2 runs (13 atoms, 256 k-points, spin-polarised): 12 s (bands at 69 k-points) and 27 s (bands at 41 k-points) on 16 vCPUs.", "r²SCAN+U single point with band energies (13 atoms, 32 k-points, bands at 15 k-points, spin-polarised): 17 s on 4 vCPUs (AMD EPYC).", "r²SCAN+U+SOC single point with band energies (13 atoms, 32 k-points, bands at 15 k-points): 41 s on 16 vCPUs (Intel Xeon).", "Together these used 86 vCPU-minutes."]}}